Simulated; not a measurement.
{"formula": "Tl4N2Br5", "space_group": "C2/m", "property": "relaxed structure and formation energy", "method": {"name": "r²SCAN+rVV10", "program": "our DFT code"}, "notes": ["A learned potential took the relaxation's first steps, and DFT finished it. No distortion of lower symmetry was looked for, except any that an order of spins or orbitals brings, so the crystal may be unstable against one.", "The values with spin–orbit coupling rest on a further run, with no atom moved. All the others leave it out. In our tests on six compounds, our DFT code and VASP differed by 0.01 eV per atom on average in the coupling's effect on the formation energy.", "The hull is built from a list of measured and predicted phases of these elements, in the same method. Most of those were relaxed by a learned potential and then loosely by DFT, which in a few left the potential's cell as it was.", "Without spin–orbit coupling, which lowers free atoms of Tl, Pb, Bi and Po, the cohesive energy is too high.", "The states at the Fermi level are averaged over about 0.1 eV.", "A label such as Tl1 counts that element's sites, in the structure's order.", "The formation energy is relative to hcp Tl, N₂ molecules and solid Br₂.", "Our list of phases has no other structure of this formula, so none was compared."], "caution": "Some of these results are doubtful; see the notes after them.", "structure": {"cell": {"a": 15.904, "b": 4.995, "c": 8.686, "beta": 111.37}, "sites": [["Tl", "4i", 0.1825, 0, 0.2814], ["Tl", "4i", 0.4065, 0, 0.1754], ["N", "4i", 0.0048, 0, 0.5657], ["Br", "2a", 0, 0, 0], ["Br", "4i", 0.2291, 0, 0.8284], ["Br", "4i", 0.3715, 0, 0.5581]], "relaxed_in": "r²SCAN+rVV10", "before_relaxation": {"source": "a calculated one from the Alexandria database", "space_group": "C2/m", "cell": {"a": 16.724, "b": 4.714, "c": 11.197, "beta": 120.61}, "sites": [["Tl", "4i", 0.1954, 0, 0.2861], ["Tl", "4i", 0.4072, 0, 0.1371], ["N", "4i", 0.0046, 0, 0.5529], ["Br", "2a", 0, 0, 0], ["Br", "4i", 0.2247, 0, 0.8303], ["Br", "4i", 0.366, 0, 0.592]]}}, "values": {"formation_energy_eV_per_atom": -0.666, "energy_above_hull_meV_per_atom": 65, "cohesive_energy_eV_per_atom": 3.07, "band_gap_eV": 0.0, "states_at_fermi_level_per_eV_per_atom": 0.29, "unenhanced_sommerfeld_coefficient_mJ_per_K2_per_mol_of_atoms": 0.69, "density_g_per_cm3": 6.43, "volume_Å3_per_atom": 29.21, "magnetic_order": "none", "formation_energy_with_spin_orbit_eV_per_atom": -0.608, "band_gap_with_spin_orbit_eV": 0.0, "states_at_fermi_level_with_spin_orbit_per_eV_per_atom": 0.29, "dimensions_of_bonding": 3, "is_polar": false, "nearest_neighbours_Å": {"N–N": 1.09, "Tl–Br": 3.04}, "neighbours": {"Tl1": "6 Br at 3.04 to 3.18 Å [TlBr₆ octahedron, angles 74 to 106°]", "Tl2": "7 Br at 3.29 to 3.56 Å", "N": "1 N at 1.09 Å", "Br1": "6 Tl (2 at 3.04 and 4 at 3.52 Å, the nearest two 180° apart)", "Br2": "5 Tl (2 at 3.18 and 3 at 3.29 Å)", "Br3": "5 Tl at 3.09 to 3.56 Å"}, "shortest_distances_of_other_pairs_Å": {"Tl–N": 3.31, "Tl–Tl": 3.99}, "lowest_mixture_of_other_formulas": [{"formula": "Tl2Br3", "space_group": "C2/c", "share_of_atoms": 0.455, "formation_energy_eV_per_atom": -0.826, "structure_is_from": "the Materials Project"}, {"formula": "TlBr", "space_group": "Pm-3m", "share_of_atoms": 0.364, "formation_energy_eV_per_atom": -0.954, "structure_is_from": "the Materials Project"}, {"formula": "N2", "space_group": "P4_2/mnm", "share_of_atoms": 0.182, "formation_energy_eV_per_atom": -0.047, "structure_is_from": "the Materials Project"}], "energy_above_that_mixture_meV_per_atom": 65}, "notes_on_the_results": {"notes": ["The crystal's relaxation moved far from the starting structure.", "Through its 6 Br, Tl1 shares a face with 1 Tl, edges with 8 Tl, and corners with 6 Tl (Tl–Br–Tl 125 to 180°). Through its 7 Br, Tl2 shares a face with 1 Tl, edges with 10 Tl, and corners with 7 Tl. That count leaves out N.", "No lower state came from starting with parallel or opposed spins."], "on_the_method": {"known_error": "On compounds with a large volume per atom in our tests, it missed measured formation enthalpies by 0.06 eV per atom and volumes by 1.7% on average. Its competing phases and elements may have used any of our builds. Put on one zero, their energies agreed within 0.13 meV per atom in nine of ten, but about one magnetic run in fifty ended in another state."}}, "run_times": {"relaxation_and_ground_state": ["The learned potential PET-MAD, first guess at the structure, which DFT may not use (11 atoms): 15 s on 4 vCPUs (AMD EPYC).", "Our DFT code, r²SCAN+rVV10 single point, 4 runs (11 atoms): from 4 s (72 k-points, light settings) to 12 s (36 k-points, spin-polarised) on 4 vCPUs (AMD EPYC), summing to 24 s.", "Our DFT code, r²SCAN+rVV10 single point, 7 runs (spin-polarised, light settings): from 4 s (11 atoms, 72 k-points) to 8 s (22 atoms, 36 k-points) on 16 vCPUs (AMD EPYC), summing to 42 s.", "Our DFT code, r²SCAN+rVV10 relaxation, 3 runs (11 atoms): from 8 s (135 k-points, 5 steps) to 15 s (288 k-points, 2 steps) on 16 vCPUs, summing to 38 s.", "Our DFT code, r²SCAN+rVV10 single point with band energies (11 atoms, 160 k-points, bands at 238 k-points): 13 s on 16 vCPUs (Intel Xeon).", "Our DFT code, r²SCAN+rVV10 single point with density of states (11 atoms, 72 k-points, 576-point k-mesh for the density of states): 6 s on 16 vCPUs (AMD EPYC).", "Our DFT code, r²SCAN+rVV10+SOC single point with density of states (11 atoms, 72 k-points, 576-point k-mesh for the density of states): 21 s on 16 vCPUs (AMD EPYC).", "Together these used 35 vCPU-minutes."]}}